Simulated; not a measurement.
{"formula": "Ba4Os6O18Cl", "space_group": "I23", "property": "magnetic moments under pressure", "method": {"name": "r²SCAN, from cells of slightly less and more volume with the shape and atoms relaxed, at 0 K", "program": "dft", "known_error": "In our tests of r²SCAN on three strongly magnetic metals, the net moment's fall with pressure was within 12% of the measured one in two of them, but three times too small in YFe₂, and in 29 crystals whose d ln m/d ln V was 1 or more, another meta-GGA found no magnetic order in half, and typically differed by a factor of two in the rest."}, "notes": ["The values leave out spin–orbit coupling.", "The remaining notes are on the crystal's structure and ground state.", "Without a U, r²SCAN can turn an insulating oxide or halide with moments into a metal.", "The magnetic orders were compared without spin–orbit coupling, which is strong on Os, and can change which is lowest.", "r²SCAN can give a metal moments that are too large, or that the real one lacks, and can choose the wrong order."], "values": {"log_moment_slope_with_log_volume": 2.01, "hydrostatic_bulk_modulus_GPa": 129}, "structure": {"cell": {"a": 9.399}, "sites": [["Ba", "8c", 0.1852, 0.1852, 0.1852], ["Os", "12e", 0.1365, 0.5, 0], ["O", "12d", 0.3404, 0, 0], ["O", "24f", 0.0114, 0.2915, 0.6402], ["Cl", "2a", 0, 0, 0]], "relaxed_in": "r²SCAN", "starting_structure": "a calculated one from the Materials Project"}, "ground_state": {"method": "r²SCAN", "program": "dft", "energy_above_hull_meV_per_atom": 0, "magnetic_order": "antiferromagnetic"}, "notes_on_the_results": {"notes": ["With 2% less and more volume (steps of 0.02 in ln V), and the shape and atoms relaxed, in the same magnetic order, the pressure changes by +2.68 and −2.46 GPa, which is a bulk modulus of 129 GPa.", "The integral of the spin density's size, which is 0.23 μB per atom, changes by −4.12% when squeezed and by +3.93% when stretched, so d ln m/d ln V is 2.01."]}, "run_times": {"this_property": ["r²SCAN relaxation in a fixed cell, 3 runs (58 atoms, 108 k-points, spin-polarised): from 2.8 min (3 steps) to 3.4 min (5 steps) on 16 vCPUs, summing to 9.2 min."]}}